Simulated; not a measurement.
{"formula": "Fr2LiAlBi2", "space_group": "Ibam", "property": "Bader charges", "method": {"name": "r²SCAN+rVV10, with Bader's analysis of the density", "program": "our DFT code", "known_error": "In our tests on over 100 crystals, our DFT code's and VASP's mean charges of an element differed by 0.01 e in the median, and by about 0.3 e at most, in perchlorates, where our DFT code's match a calculation with all the electrons."}, "notes": ["A Bader charge is not an oxidation state: in a salt it's usually smaller, and in an alloy it also counts how the atoms share the space.", "Our own script averages the atoms' charges, and gives any maximum of the density on a bond between two like atoms of a non-metal or metalloid to those atoms.", "The values leave out spin–orbit coupling.", "The remaining notes are on the crystal's structure and ground state.", "Nearly all the compounds of Fr from which the hull is built are copies of like elements' compounds, so a missing competing phase is likelier than usual.", "The ground state's two gaps alone don't show whether spin–orbit coupling has inverted the bands.", "Without spin–orbit coupling, the gap in r²SCAN+rVV10 of a compound of Pb, Bi or Po can be far wider than the real one, as it is in PbTe and Bi₂Te₃.", "With spin–orbit coupling a gap in r²SCAN+rVV10 is usually too narrow, unless the bands are inverted, so it needn't be nearer the real one than the gap without."], "values": {"mean_charges_e": {"Fr": 0.66, "Li": 0.87, "Al": 1.33, "Bi": -1.76}, "mean_basin_volumes_Å3": {"Fr": 46.2, "Li": 4.6, "Al": 13.9, "Bi": 56.1}}, "structure": {"cell": {"a": 7.115, "b": 17.769, "c": 7.059}, "sites": [["Fr", "8j", 0.2308, 0.1739, 0], ["Li", "4a", 0, 0, 0.25], ["Al", "4b", 0.5, 0, 0.25], ["Bi", "8j", 0.2257, 0.4151, 0]], "relaxed_in": "r²SCAN+rVV10", "starting_structure": "a guess, made by putting other elements into another crystal's structure, with its cell estimated from like compounds, by learned potentials and a fit to DFT's volumes"}, "ground_state": {"method": "r²SCAN+rVV10", "program": "our DFT code", "energy_above_hull_meV_per_atom": 0, "magnetic_order": "none"}, "run_times": {"this_property": ["Our DFT code, r²SCAN+rVV10 single point with Bader charges (12 atoms, 120 k-points): 25 s on 16 vCPUs (Intel Xeon)."]}}